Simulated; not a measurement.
{"formula": "Y3Al3Cr2O12", "space_group": "Ia-3d", "property": "band gap", "method": {"name": "HSE06, without phonons or spin–orbit coupling", "program": "dft", "known_error": "In our tests on 44 magnetic insulators of 3d metals, HSE06 missed the measured gap, mostly an edge of absorption, by 0.7 eV on average, and was usually too wide."}, "notes": ["The least direct gap is taken within one spin.", "HSE06's band edges were sought on its k-mesh, at points where the ground state's bands lie at or near their edges, and where its own levels pointed to a narrower gap. So a place that symmetry doesn't fix is usually taken from those bands, and is only rough.", "Excitations within a partly filled d shell can absorb light far below this gap.", "Coordinates of k are in the reciprocal axes of the conventional cell.", "The remaining notes are on the crystal's structure and ground state.", "r²SCAN+U can choose the wrong magnetic order, or give one to a crystal that really has none."], "caution": "The crystal's structure or ground state is in some doubt; see the notes after the results.", "structure": {"cell": {"a": 12.14}, "sites": [["Y", "24c", 0.125, 0, 0.25], ["Al", "24d", 0.375, 0, 0.25], ["Cr", "16a", 0, 0, 0], ["O", "96h", 0.031, 0.0539, 0.6527]], "relaxed_in": "r²SCAN+U (U = 1 eV on Cr)", "starting_structure": "a calculated one from the Materials Project"}, "values": {"band_gap_eV": 4.97, "gap_type": "indirect", "valence_top_at": "Γ", "conduction_bottom_at": "near k = (0.38, 0.38, 0.03)", "least_direct_gap_eV": 5.03, "least_direct_gap_at": "near k = (0.25, 0.25, 0)", "sizes_of_the_largest_moments_within_atomic_spheres_μB": {"Cr": 2.49}}, "ground_state": {"method": "r²SCAN+U", "program": "dft", "energy_above_hull_meV_per_atom": 0, "band_gap_eV": 3.51, "magnetic_order": "ferromagnetic", "kind_of_order_is_decided_in_this_method": false}, "notes_on_the_results": {"notes": ["At their nearest, the two edges' k-points lie 0.28 Å⁻¹ apart.", "Both edges belong to the majority spin.", "The remaining notes are on the crystal's structure and ground state.", "The magnetic order is undecided, since the lowest states are too close to rank with confidence.", "The gap depends on the order: in r²SCAN+U and on the same k-points, another state, with opposed spins and no net moment, has a gap that is 0.30 eV wider."]}, "run_times": {"this_property": ["HSE06 single point with band energies (80 atoms, 2×2×2 k-mesh, bands at 2 k-points, spin-polarised): 1.8 min on 32 vCPUs (AMD EPYC)."]}}